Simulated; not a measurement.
{"formula": "Ca3Si2As4", "space_group": "P2_1/c", "property": "surface energy and band edges", "of": {"face": "(0 1 0)", "termination": "Ca2As, with As at 0.13 Å beneath it as cut"}, "method": {"name": "r²SCAN on a slab, with HSE06 for the band edges that are marked so", "program": "dft", "known_error": "In our tests on ten faces, ionisation energies were on average 0.4 eV off in HSE06 and 0.8 in r²SCAN, and up to 1.1 and 1.7 too low (MgO), and seven faces' affinities 0.3 and 0.4 eV off on average, and up to 0.9 and 1.2; the surface energy is untested."}, "notes": ["The band edges are the crystal's own, and leave out the face's states in the gap.", "The cut breaks 16.5 Ca–As (2.97 to 3.02 Å) bonds per nm², for the two new faces together.", "The slab is bare and stoichiometric. A learned potential (PET-OMat) chose its cut and starting positions, from which r²SCAN relaxed it, with its middle held. A reconstruction may have been missed.", "The remaining notes are on the crystal's structure and ground state.", "The gap in r²SCAN is typically 20 to 30% too narrow, by our tests."], "caution": "The crystal's structure or ground state is in some doubt; see the notes after the results.", "values": {"surface_energy_J_per_m2": 0.86, "ionisation_energy_eV": 4.42, "electron_affinity_eV": 3.3, "ionisation_energy_hse06_eV": 4.61, "electron_affinity_hse06_eV": 3.18, "gap_at_face_eV": 1.01, "filled_surface_states_above_valence_top_eV": 0.11, "tensile_surface_stress_averaged_over_directions_N_per_m": 0.8, "outer_atoms_move_out_from_slab_middle_A": {"As": 0.11, "Ca": {"least": -0.34, "greatest": -0.22}}}, "structure": {"cell": {"a": 7.285, "b": 17.685, "c": 7.149, "beta": 111.63}, "sites": [["Ca", "4e", 0.2192, 0.1838, 0.0128], ["Ca", "4e", 0.2549, 0.0602, 0.5114], ["Ca", "4e", 0.2612, 0.5595, 0.5027], ["Si", "4e", 0.2121, 0.6296, 0.0298], ["Si", "4e", 0.3153, 0.7402, 0.9203], ["As", "4e", 0.0082, 0.5616, 0.7522], ["As", "4e", 0.0385, 0.687, 0.2227], ["As", "4e", 0.4967, 0.1972, 0.7716], ["As", "4e", 0.4977, 0.5678, 0.2417]], "relaxed_in": "r²SCAN", "starting_structure": "a measured one from the Crystallography Open Database", "slab": {"atoms": 72, "thickness_A": 35.4, "surface_cell": {"a": 7.15, "b": 7.28, "gamma": 111.6}}}, "ground_state": {"method": "r²SCAN", "program": "dft", "energy_above_hull_meV_per_atom": 0, "magnetic_order": "none"}, "notes_on_the_results": {"notes": ["The remaining notes are on the crystal's structure and ground state.", "Learned potentials relaxed some other structures of this formula and put them higher, and DFT didn't calculate them, so one may still be lower."]}, "run_times": {"this_property": ["The learned potential PET-OMat, first guess at the structure, which DFT may not use (36 atoms): 10 s on 4 vCPUs (AMD EPYC).", "The learned potential PET-OMat, screening and relaxations of candidate slabs, 4 runs: from 10 s (at most 128 atoms) to 5.5 min (at most 128 atoms, 13 faces) on 16 vCPUs (AMD EPYC), summing to 9.4 min.", "r²SCAN relaxation in a fixed cell, 5 runs (cell with vacuum): from 86 s (36 atoms, 9 k-points, 3 steps) to 19 min (144 atoms, 2 k-points, 5 steps) on 16 vCPUs (AMD EPYC), summing to 30 min.", "r²SCAN relaxation in a fixed cell (216 atoms, 2 k-points, cell with vacuum, 6 steps): 28 min on 32 vCPUs (AMD EPYC).", "r²SCAN single point, 10 runs: from 12 s (36 atoms, 18 k-points) to 11 min (144 atoms, 2 k-points, cell with vacuum) on 16 vCPUs, summing to 23 min.", "r²SCAN single point (36 atoms, 4 k-points, cell with vacuum): 29 s on 4 vCPUs (AMD EPYC).", "r²SCAN single point (216 atoms, 2 k-points, cell with vacuum): 4.5 min on 32 vCPUs (AMD EPYC).", "r²SCAN single point with band energies, 3 runs: from 16 s (36 atoms, 20 k-points, bands at 1 k-point) to 12 min (108 atoms, 6 k-points, bands at 17 k-points, cell with vacuum) on 16 vCPUs (AMD EPYC), summing to 17 min.", "r²SCAN single point with band energies (216 atoms, 2 k-points, bands at 10 k-points, cell with vacuum): 45 min on 32 vCPUs (Intel Xeon).", "r²SCAN single point with band energies (36 atoms, 10 k-points, bands at 1 k-point): 30 s on 4 vCPUs (AMD EPYC).", "HSE06 single point with band energies (36 atoms, 10 k-points, bands at 1 k-point): 4.0 min on 32 vCPUs (AMD EPYC).", "HSE06 single point (72 atoms, 2 k-points, cell with vacuum): 48 min on 32 vCPUs (AMD EPYC).", "HSE06 single point (36 atoms, 4 k-points, cell with vacuum): 19 min on 16 vCPUs (Intel Xeon).", "HSE06 single point, out of memory (144 atoms, 2 k-points, cell with vacuum): 87 s on 16 vCPUs (AMD EPYC).", "Together these used 95 vCPU-hours.", "These runs were for 3 cuts of its faces together."]}}